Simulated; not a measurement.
{"material": "amorphous W₇₂Y₁₅N₁₃", "nominal_atomic_percent": {"N": 13.0, "W": 72.0, "Y": 15.0}, "how_its_cells_were_made": "The learned potential PET-MAD-S 1.6 cooled 6 melts of about 100 atoms (starting temperature 4500 K) at 99 K/ps, with its pressure corrected to DFT's, to 45% of their starting temperature, and then to 300 K in a few ps. VASP, in r²SCAN at one k-point, without spin, then relaxed each glass's atoms and volume at 0 K. Springs keep nitrogen atoms from pairing while a cell is hot, so a real melt might lose that nitrogen as gas. So fast a quench leaves more disorder than a real glass has, and the composition may really crystallise or unmix.", "caution": "Some of these results are doubtful; see the notes after them.", "cells": 6, "density": {"method": "The volume that VASP's r²SCAN gave after the learned potential's quench.", "known_error": "Against 31 measured amorphous metals it was 3% high on average, and its root-mean-square error in a change was 9%.", "g_per_cm3": 14.2}, "resistivity": {"method": "Calculated by the Kubo–Greenwood formula, in r²SCAN without spin, by our plane-wave PAW DFT code, at 500 eV on a shifted 3×3×3 mesh. The formula's delta function is broadened to a half-width of 0.1 eV at 1/e of its height. The cells' conductivities are averaged over the axes and then over the cells. The structure is VASP's relaxed one, with no thermal motion, so the temperature enters only by the Fermi function. Spin–orbit coupling, localisation beyond the cell, and a real sample's impurities, voids and surfaces are left out.", "known_error": "It narrowly missed our bar on 93 measured amorphous metals with under 40% of Mn, Fe and Co. It was about 10% low on average, and the root-mean-square error of the logarithm was 26% (32% among films), against 53% for one constant. By a split made afterwards, the 71 that are based on transition metals give 21% against 28%, with 83% of clearly different pairs in the right order, where our bar is 85%. All ten that measure over 300 µΩ cm came out at 0.4 to 0.7 of that. Only one of the 93 held nitrogen, and none was a boride or phosphide of an early transition metal.", "numerical_tests": "In tests on other cells, a 4×4×4 mesh moved seven resistivities by −2 to +7%. In PBEsol, 200 atoms moved three glasses' by about 1%, and raised a better conductor's by 19%. Our own sum on VASP's matrix elements agreed within 3% in three cells, in r²SCAN and PBEsol.", "cautions": ["Some of these results are doubtful; see the notes after them."], "at_300_k_microohm_cm": 197.0, "its_standard_error_over_the_cells": 6.0, "by_cell_microohm_cm": {"1": 202.0, "2": 220.0, "3": 190.0, "4": 206.0, "5": 186.0, "6": 184.0}, "at_other_broadenings_microohm_cm": {"0.05 eV": 206.0, "0.2 eV": 189.0, "0.4 eV": 178.0}, "notes_on_the_results": {"cautions": ["In cells 1, 2, 3, 4 and 6, the program found no broadening at which the conductivity is level at 300 K.", "Among the checked alloys that were calculated at 100 to 200 µΩ cm, one constant did as well as this method (22%), so a small difference from another such alloy may not be real."]}}, "thermal_conductivity": {"method": "The electrons' part is from the same Kubo–Greenwood sums, in r²SCAN without spin, by our plane-wave PAW DFT code. The vibrations' part is by the harmonic theory of Allen and Feldman, in r²SCAN without spin, by our plane-wave PAW DFT code. That relaxed the atoms of cells 1 and 2 again, and found the force constants by perturbation theory, at 500 eV and Γ with the levels smeared by 0.2 eV. They were interpolated to 4×4×4 wavevectors, and the theory's delta function was given a standard deviation of 0.48 to 0.49 meV. The structure is frozen at every temperature. Anharmonicity and the long free paths of sound waves are left out.", "known_error": "It failed our check on 17 totals from laboratories, with a root-mean-square error of the logarithm of 44%, against 42% for a guess from one resistivity for all. Without one paper's three Fe–Sn films, whose values are indirect, those are 27 and 39%. By a split made afterwards, the seven non-magnetic ones, all bulk glasses of Zr or Pd, give 9 and 15%, but are too few to judge by. The electrons' part has the resistivity's error. In five non-magnetic glasses the vibrations' part was 0.4 to 0.8 of what the measured total leaves after the Wiedemann–Franz law. Only room temperature was compared.", "total_at_300_k_w_per_m_k": 4.26, "electrons_part_at_300_k_w_per_m_k": 3.77, "their_lorenz_number_v2_per_k2": 2.48e-08, "vibrations_part_at_300_k_w_per_m_k": 0.49, "total_by_temperature_w_per_m_k": {"100 K": 1.64, "150 K": 2.31, "200 K": 2.97, "250 K": 3.61, "300 K": 4.26, "400 K": 5.58, "500 K": 6.92, "600 K": 8.3}}, "thermopower": {"method": "The same Kubo–Greenwood sums, in r²SCAN without spin, by our plane-wave PAW DFT code.", "known_error": "It isn't converged in the mesh or the broadening, and halving or doubling that flipped its sign in about a third of 270 alloys. In three papers' nine glasses, eight of them based on Ca or Ga, its sign was right, and its root-mean-square error was 4 µV/K, against 6 for guessing zero. It didn't follow their changes with composition.", "at_300_k_microvolt_per_k": -1.8, "its_standard_error_over_the_cells": 1.0, "at_other_broadenings_microvolt_per_k": {"0.05 eV": -4.9, "0.2 eV": -0.2}}, "density_of_states": {"method": "Our sums over the same levels, in r²SCAN without spin, by our plane-wave PAW DFT code, each broadened by exp(−x²/s²) with s = 0.15 eV, and counting both spins.", "known_error": "It wasn't checked against measurements. A measured Sommerfeld coefficient is larger than the bare one, by the electrons' coupling to vibrations and spins.", "at_the_fermi_level_per_ev_and_atom": 0.61, "bare_sommerfeld_coefficient_mj_per_k2_and_mole_of_atoms": 1.4, "by_depth_below_the_fermi_level_per_ev_and_atom": {"0.5 eV": 0.74, "1 eV": 0.82, "1.5 eV": 0.88, "2 eV": 0.95, "2.5 eV": 0.99, "3 eV": 0.97, "3.5 eV": 0.84, "4 eV": 0.66, "4.5 eV": 0.65, "5 eV": 0.67, "5.5 eV": 0.58, "6 eV": 0.45, "6.5 eV": 0.32, "7 eV": 0.23, "7.5 eV": 0.15, "8 eV": 0.08}}, "thermodynamics": {"method": "Our harmonic sums over the modes of cells 1 and 2, in r²SCAN without spin, by our plane-wave PAW DFT code, at constant volume and with no part for electrons or spins.", "known_error": "They weren't checked against measurements. They leave out anharmonicity, expansion, the glass transition and the configurational entropy.", "heat_capacity_j_per_g_k": {"100 K": 0.108, "150 K": 0.132, "200 K": 0.144, "250 K": 0.151, "300 K": 0.156, "400 K": 0.161, "500 K": 0.164, "600 K": 0.165}, "vibrational_entropy_at_300_k_j_per_k_and_mole_of_atoms": 34.6, "zero_point_energy_mev_per_atom": 33.6}, "notes_on_the_results": {"caution": ["Some or all of this alloy's cells have partly unmixed, into domains about as wide as a cell. So the values can depend on the cell's size, and needn't be a uniform glass's."]}, "run_times": ["r²SCAN ground state and Kubo–Greenwood sums in our DFT code, 6 runs (100 atoms): 278 to 330 s each on 16 vCPUs (AMD EPYC).", "r²SCAN relaxation, perturbation theory and Allen–Feldman sums in our DFT code, 2 runs (100 atoms): 822 to 839 s each on 16 vCPUs (AMD EPYC)."]}